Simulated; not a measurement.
{"formula": "C8H9BrN2O", "space_group": "P2_1", "property": "Bader charges", "method": {"name": "r²SCAN+rVV10, with Bader's analysis of the density", "program": "our DFT code", "known_error": "In our tests on over 100 crystals, our DFT code's and VASP's mean charges of an element differed by 0.01 e in the median, and by about 0.3 e at most, in perchlorates, where our DFT code's match a calculation with all the electrons."}, "notes": ["Sites are numbered by element in the order of the structure's list, and are given only where an element's atoms differ by 0.05 e or more.", "A Bader charge is not an oxidation state: in a salt it's usually smaller, and in an alloy it also counts how the atoms share the space.", "Our own script averages the atoms' charges, and gives any maximum of the density on a bond between two like atoms of a non-metal or metalloid to those atoms.", "The remaining notes are on the crystal's structure and ground state.", "In a crystal of molecules, the gap in r²SCAN+rVV10 was typically 35 to 45% narrower than by G₀W₀ in our tests."], "structure": {"cell": {"a": 5.91, "b": 4.808, "c": 14.716, "beta": 99}, "sites": [["C", "2a", 0.0544, 0, 0.3416], ["C", "2a", 0.0543, 0.6219, 0.7395], ["C", "2a", 0.0575, 0.3066, 0.6111], ["C", "2a", 0.0697, 0.3289, 0.2102], ["C", "2a", 0.1513, 0.2067, 0.1254], ["C", "2a", 0.279, 0.5443, 0.7734], ["C", "2a", 0.281, 0.2354, 0.6464], ["C", "2a", 0.3941, 0.3501, 0.7275], ["H", "2a", 0.0287, 0.7143, 0.4521], ["H", "2a", 0.0359, 1.0125, 0.8099], ["H", "2a", 0.2294, 0.0566, 0.3689], ["H", "2a", 0.2211, 0.4046, 0.2559], ["H", "2a", 0.201, 0.2937, 0.9419], ["H", "2a", 0.2322, 0.6001, 0.086], ["H", "2a", 0.3664, 0.6367, 0.8365], ["H", "2a", 0.4178, 0.1322, 0.0066], ["H", "2a", 0.4305, 0.7948, 0.2457], ["O", "2a", 0.1437, 0.9547, 0.1082], ["N", "2a", 0.2414, 0.3925, 0.0736], ["N", "2a", 0.3341, 0.3187, -0.0055], ["Br", "2a", 0.4338, 0.9759, 0.5795]], "relaxed_in": "r²SCAN+rVV10", "starting_structure": "a measured one from the Crystallography Open Database"}, "values": {"mean_charges_e": {"C": 0.16, "H": 0.2, "O": -1.28, "N": -0.85, "Br": -0.1}, "charges_of_unlike_sites_e": {"C1": -0.03, "C2": 0.01, "C3": 0.0, "C4": -0.01, "C5": 1.52, "C6": -0.04, "C7": -0.13, "C8": 0.0, "H1": 0.08, "H2": 0.06, "H3": 0.06, "H4": 0.06, "H5": 0.41, "H6": 0.51, "H7": 0.06, "H8": 0.44, "H9": 0.08, "N1": -0.95, "N2": -0.75}, "mean_basin_volumes_Å3": {"C": 9.9, "H": 5.2, "O": 16.6, "N": 14.3, "Br": 33.3}}, "ground_state": {"method": "r²SCAN+rVV10", "program": "our DFT code", "energy_above_hull_meV_per_atom": 267, "magnetic_order": "none"}, "notes_on_the_results": {"notes": ["The remaining notes are on the crystal's structure and ground state.", "Its volume ends 7% smaller than in the measured structure from which it began. The calculation leaves out thermal and zero-point expansion."]}, "run_times": {"this_property": ["Our DFT code, r²SCAN+rVV10 single point with Bader charges (42 atoms, 100 k-points): 22 s on 16 vCPUs (AMD EPYC)."]}}